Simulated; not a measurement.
{"formula": "Al2VCl8", "space_group": "C2/c", "property": "refractive index and optical absorption", "method": {"name": "r²SCAN+U+rVV10 by independent particles, moved to HSE06's gap, without excitons, local fields, phonons or spin–orbit coupling", "program": "dft", "known_error": "We have no test on magnets, and in our tests on 54 other crystals with direct gaps over 1.2 eV, it missed the refractive index measured below the gap by 3% on average."}, "notes": ["In a magnet one shift for all transitions is crude, and those within an ion's own shell, which colour many such crystals, are missing. Local fields would lower the index and the absorption most for light polarised perpendicular to its chains.", "The onsets share the error of HSE06's gap. In our tests on 44 magnetic insulators of 3d metals, HSE06 missed the measured gap, mostly an edge of absorption, by 0.7 eV on average, and was usually too wide.", "Coordinates of k are in the reciprocal axes of the conventional cell.", "The remaining notes are on the crystal's structure and ground state.", "In our tests on five chlorides and bromides, the gap in r²SCAN with a U was up to 1.5 eV too narrow.", "r²SCAN+U+rVV10 can choose the wrong magnetic order, or give one to a crystal that really has none."], "caution": "Some of these results are doubtful; see the notes after them.", "values": {"refractive_index_at_long_wavelengths": 1.7, "electronic_permittivity": 2.88, "refractive_index_at_589_nm": 1.72, "refractive_index_at_589_nm_by_polarisation": {"nearly perpendicular to the bc plane": 1.7, "along b": 1.72, "at 3° from c": 1.73}, "birefringence_at_long_wavelengths": 0.027, "birefringence_at_589_nm": 0.03, "abbe_number": 49, "onset_of_direct_absorption_at_1_per_μm_eV": 5.55, "onset_above_band_gap_eV": 0.94, "onset_of_direct_absorption_at_10_per_μm_eV": 6.54, "direct_absorption_at_589_nm_per_μm": 0, "efficiency_of_an_ideal_solar_cell_0.5_μm_thick_by_direct_absorption_percent": 0.0}, "structure": {"cell": {"a": 16.888, "b": 7.51, "c": 11.634, "beta": 131.62}, "sites": [["Al", "8f", 0.0897, 0.2549, 0.0351], ["V", "4e", 0, 1.0091, 0.25], ["Cl", "8f", 0.0703, 0.2282, 0.6873], ["Cl", "8f", 0.0884, 0.251, 0.2203], ["Cl", "8f", 0.1598, 0.015, 0.03], ["Cl", "8f", 0.164, 0.4888, 0.0511]], "relaxed_in": "r²SCAN+U+rVV10 (U = 1 eV on V)", "starting_structure": "a calculated one from the Materials Project"}, "ground_state": {"method": "r²SCAN+U+rVV10", "program": "dft", "energy_above_hull_meV_per_atom": 24, "magnetic_order": "antiferromagnetic", "kind_of_order_is_decided_in_this_method": false}, "notes_on_the_results": {"notes": ["Every transition is moved up by 1.13 eV, which makes the least direct gap 4.62 eV, as in HSE06. That is also its band gap.", "The transition across r²SCAN+U+rVV10's least direct gap, at the zone-boundary point k = (0.5, 0.5, 0), is forbidden or nearly so: its Kane energy 2|p|²/m is under 0.01 eV. No transition at that point up to 3.0 eV higher has a mean Kane energy of 1 eV.", "Direct absorption that is under 1 per μm, but can still matter in a thick piece, begins at the least direct gap of 4.62 eV.", "Some polarisation reaches 1 per μm at 5.53 eV, but from 5.90 to 6.41 eV none does, and only at 6.49 eV do they all. The first polarisation lies at 9° from c and the last at 64° from a, 77° apart. In between, the strongest absorption falls back to 0.13 per μm, at 6.02 eV.", "Up to 12 eV, the mean ε₂, smoothed, has peaks of 0.76 at 6.7 eV and 5.1 at 11.6 eV.", "A weaker band lies below the main absorption, and the onset at 1 per μm may be either's.", "The remaining notes are on the crystal's structure and ground state.", "The magnetic order is undecided, since the lowest states are too close to rank with confidence.", "The gap depends on the order: in r²SCAN+U+rVV10 and on the same k-points, another state, with a net moment of 3.0 μB per formula unit, has a gap that is 0.07 eV narrower."]}, "run_times": {"this_property": ["HSE06 single point with band energies (22 atoms, 16 k-points, bands at 3 k-points, spin-polarised): 94 s on 16 vCPUs (AMD EPYC).", "r²SCAN+U+rVV10 single point with independent-particle optics, 2 runs (22 atoms, 75 k-points, spin-polarised): 78 s (1 k-point for the optics, 54 empty bands) and 20 min (111 empty bands) on 16 vCPUs (AMD EPYC).", "Together these used 6.2 vCPU-hours."]}}